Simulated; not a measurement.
{"formula": "Sc4Co2RuSn", "space_group": "R-3m", "property": "Bader charges", "method": {"name": "r²SCAN, with Bader's analysis of the density", "program": "our DFT code", "known_error": "In our tests on over 100 crystals, our DFT code's and VASP's mean charges of an element differed by 0.01 e in the median, and by about 0.3 e at most, in perchlorates, where our DFT code's match a calculation with all the electrons."}, "notes": ["Sites are numbered by element in the order of the structure's list, and are given only where an element's atoms differ by 0.05 e or more.", "A Bader charge is not an oxidation state: in a salt it's usually smaller, and in an alloy it also counts how the atoms share the space.", "Our own script averages the atoms' charges, and gives any maximum of the density on a bond between two like atoms of a non-metal or metalloid to those atoms.", "Electrons between the atoms, as in an electride, count as an atom's unless the density has a maximum there.", "The values leave out spin–orbit coupling.", "The remaining notes are on the crystal's structure and ground state.", "r²SCAN puts the magnetic metals Cr, Fe and Co too low in energy beside many of their compounds, so one that has been made can seem unstable, most of all where that element is among its competing phases.", "r²SCAN can give a metal moments that are too large, or that the real one lacks, and can choose the wrong order."], "structure": {"cell": {"a": 4.645, "c": 22.868}, "sites": [["Sc", "6c", 0, 0, 0.1153], ["Sc", "6c", 0, 0, 0.3681], ["Co", "6c", 0, 0, 0.2482], ["Ru", "3a", 0, 0, 0], ["Sn", "3b", 0, 0, 0.5]], "relaxed_in": "r²SCAN", "starting_structure": "a calculated one from the Alexandria database"}, "values": {"mean_charges_e": {"Sc": 1.46, "Co": -1.05, "Ru": -2.19, "Sn": -1.53}, "charges_of_unlike_sites_e": {"Sc1": 1.43, "Sc2": 1.48}, "mean_basin_volumes_Å3": {"Sc": 11.1, "Co": 20.5, "Ru": 27.1, "Sn": 29.9}}, "ground_state": {"method": "r²SCAN", "program": "our DFT code", "energy_above_hull_meV_per_atom": 31, "magnetic_order": "antiferromagnetic"}, "run_times": {"this_property": ["Our DFT code, r²SCAN single point with Bader charges (16 atoms, 392 k-points, spin-polarised): 32 s on 16 vCPUs (AMD EPYC)."]}}